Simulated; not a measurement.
{"formula": "Ta2Te", "space_group": "C2/m", "property": "plasma frequency and Fermi velocity", "method": {"name": "r²SCAN", "program": "The DFT code and BoltzTraP2 26.3.1", "known_error": "In our tests on 28 metals, its plasma frequencies missed the measured ones by 13% in the median and were mostly too high, most of all in the magnets Fe and FeSn, at 1.7 and 2.6 times the measured."}, "notes": ["BoltzTraP2 interpolated the bands from 1796 irreducible k-points. The sums over the Fermi surface are at 300 K, without spin–orbit coupling. The plasma frequency is Drude's, unscreened. All electrons are taken to have one mean free path λ, which isn't calculated. Correlations that make electrons heavier are left out."], "caution": "The crystal's structure or ground state is in some doubt; see the notes after the results.", "values": {"plasma_frequency_eV": 2.3, "rms_fermi_velocity_1e5_m_per_s": 3.23, "resistivity_times_mean_free_path_1e-16_ohm_m2": 32.3, "lowest_plasma_frequency_eV": 2.11, "highest_plasma_frequency_eV": 2.47, "resistivity_times_mean_free_path_along_best_axis_1e-16_ohm_m2": 28.0, "resistivity_times_mean_free_path_along_worst_axis_1e-16_ohm_m2": 39.2}, "structure": {"cell": {"a": 14.648, "b": 3.563, "c": 9.489, "beta": 93.06}, "sites": [["Ta", "4i", 0.0843, 0, 0.4136], ["Ta", "4i", 0.2142, 0, 0.1475], ["Ta", "4i", 0.2582, 0, 0.6197], ["Ta", "4i", 0.4116, 0, 0.3628], ["Te", "4i", 0.1397, 0, 0.8668], ["Te", "4i", 0.4326, 0, 0.817]], "relaxed_in": "r²SCAN", "starting_structure": "a calculated one from the Alexandria database"}, "ground_state": {"method": "r²SCAN", "program": "dft", "energy_above_hull_meV_per_atom": 95, "magnetic_order": "none"}, "notes_on_the_results": {"notes": ["The plasma frequency is 2.47 eV along b, 2.31 at 13° from the normal to the bc plane and 2.11 at 13° from c, with a root mean square of 2.30. On their own k-mesh, these sums have 0.40 states per eV and atom at the Fermi level.", "The resistivity times λ is 28.0 × 10⁻¹⁶ Ω m² along b, 31.6 at 8° from the normal to the bc plane and 39.2 at 8° from c, with a harmonic mean of 32.3.", "The remaining notes are on the crystal's structure and ground state.", "Another structure of this formula, one built by analogy with a form of Ta₂Se, in space group P4/nmm, lies 71 meV per atom below the crystal."]}, "run_times": {"this_property": ["r²SCAN single point with band energies, 8 runs (12 atoms, 225 k-points): from 12 s (bands at 96 k-points) to 42 s (bands at 898 k-points) on 16 vCPUs (AMD EPYC), summing to 4.2 min.", "BoltzTraP2, band interpolation and Boltzmann transport, 4 runs (12 atoms, 8 bands): from 3 s (96 irreducible k-points) to 19 s (1,796 irreducible k-points) on 4 vCPUs (AMD EPYC), summing to 29 s.", "Together these used 69 vCPU-minutes."]}}